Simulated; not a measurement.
{"formula": "RbSm2Ag3Se5", "space_group": "Cmcm", "property": "lattice thermal conductivity", "of": {"temperature_K": 300}, "method": {"name": "the phonons' Boltzmann equation with three-phonon, four-phonon and isotope scattering, and wave-like tunnelling between branches, on forces from r²SCAN+rVV10", "program": "Our DFT code, phono3py 4.13 and FourPhonon 1.3, with our own scripts for the force constants", "known_error": "Our test against measurement left out runs that failed such a check."}, "notes": ["An element's sites are numbered in the order in which the structure lists them.", "Wavevectors q are in the reciprocal axes of the conventional cell.", "Our tests of these vibrations against measurement had no crystal with a partly filled 4f shell in the core.", "The remaining notes are on the crystal's structure and ground state.", "Sm is calculated as trivalent, with its 4f electrons held in the core, so their moment and levels are left out. Its PAW file is pslibrary's, regenerated with an added f projector that was set by agreement with VASP.", "Sm's empty 4f level may really lie below the conduction band, and narrow the gap.", "r²SCAN+rVV10 puts Cu's and Ag's filled d levels too high, so such a compound's gap is typically 0.6 to 1.1 eV too narrow, and can close."], "caution": "Some of these results are doubtful; see the notes after them.", "values": {"conductivity_W_per_m_K": null}, "structure": {"cell": {"a": 4.321, "b": 15.173, "c": 17.437}, "sites": [["Rb", "4c", 0, 0.0619, 0.25], ["Ag", "4c", 0, 0.3377, 0.25], ["Ag", "8f", 0, 0.4149, 0.5351], ["Sm", "8f", 0, 0.1911, 0.5957], ["Se", "4c", 0, 0.7395, 0.25], ["Se", "8f", 0, 0.1774, 0.0715], ["Se", "8f", 0, 0.4369, 0.1214]], "relaxed_in": "r²SCAN+rVV10", "starting_structure": "a measured one from the Crystallography Open Database"}, "ground_state": {"method": "r²SCAN+rVV10", "program": "our DFT code", "energy_above_hull_meV_per_atom": 0, "magnetic_order_without_4f_moments": "none"}, "notes_on_the_results": {"notes": ["The conductivity isn't settled, since the mesh of phonons is too coarse for it.", "The solution itself came to 0.87 W/(m K), as a mean over directions. That and the figures below may be far off, and count as no values. The force constants were fitted to the forces in 64 randomly displaced supercells, with Born charges found by perturbation theory in our DFT code with r²SCAN.", "By direction, the solution came to 1.25 W/(m K) along a, 0.58 along b and 0.78 along c.", "The heat capacity is 1.55 MJ/(m³ K). In displacements as large as classical thermal motion's, the cubic forces are 23% of the harmonic ones. The strongest bonds set that figure, which says little of a loosely held atom. Over all the modes, most of which carry little heat, the phonons' widths are on average 4.4% of their frequencies. Four-phonon collisions make 11% of the scattering of those that carry the heat.", "Half of the heat is carried by phonons below 27 cm⁻¹, and nine tenths below 68, in a spectrum that reaches 198. Half is carried by free paths of over 21 nm, in modes that hold 0.49% of the heat capacity. Half is carried by phonons that are faster than 1.6 km/s, and half by those that live longer than 11 ps. These medians follow whichever modes still carry the heat, so more scattering can raise them. Those figures are of the mean over directions. In the worst one, half of the heat is carried by modes that hold 0.16% of the heat capacity, and the carriers' velocities have a median component that way of 1.3 km/s, and their lifetimes a median of 18 ps. In the best, those are 0.58%, 1.3 km/s and 8.4 ps.", "By frequency, 27% of the heat is carried below 20 cm⁻¹, and from there, in steps of 10 cm⁻¹, the shares are 34, 13, 9, 4, 2, 3 and 2%, with 5% above 90. By branch, counted from the lowest at each wavevector, the first 6 carry 22, 21, 18, 5, 13 and 3%, and the other 60 together 18%.", "These are the 8 modes with the largest shares of the heat on this mesh of 234 wavevectors, each with its number of equivalent wavevectors, its frequency, speed and lifetime, and their joint share: branch 5 at q = (1/13, 0, 1/3), ×4, 29 cm⁻¹, 3.1 km/s, 22 ps, 5.6%; branch 3 at q = (1/13, 0, 0), ×2, 22 cm⁻¹, 3.6 km/s, 31 ps, 5.6%; branch 2 at q = (1/13, 0, 0), ×2, 11 cm⁻¹, 1.9 km/s, 80 ps, 3.9%; branch 3 at q = (0, 1/3, 0), ×2, 23 cm⁻¹, 3.0 km/s, 23 ps, 3.9%; branch 1 at q = (1/13, 1/3, 0), ×4, 16 cm⁻¹, 1.6 km/s, 51 ps, 3.7%; branch 1 at q = (1/13, 1/3, 1/3), ×8, 19 cm⁻¹, 1.6 km/s, 28 ps, 3.5%; branch 1 at q = (0, 0, 1/3), ×2, 12 cm⁻¹, 1.8 km/s, 63 ps, 3.4%; branch 2 at q = (1/13, 0, 1/3), ×4, 19 cm⁻¹, 1.9 km/s, 24 ps, 2.4%. The modes nearest Γ also stand for the longer waves that the mesh misses, so their shares, and those of the lowest frequencies, depend on the mesh.", "It would be 11% higher without four-phonon scattering, the same with one isotope of each element, and 1% lower by relaxation times, which treat every collision as resisting the flow. Tunnelling between modes gives 18% of it, or 0.16 W/(m K), which is left out of the shares of the heat above. Our own correction for the longest sound waves, which phono3py's mesh samples poorly, gives 15% of the conductivity. In grains of 100 nm, whose walls scatter every phonon, it is 0.68 W/(m K), or 78% as much. That includes 0.16 W/(m K) of tunnelling, which was calculated again with the walls' scattering added to the modes' widths. Of the heat in those grains, tunnelling aside, half is carried below 29 cm⁻¹ and nine tenths below 76, and the lowest three branches carry 53%. With tunnelling, the conductivity within such a grain is 0.99 W/(m K) along a, 0.45 along b and 0.61 along c. Tunnelling isn't calculated again for the mean values without four-phonon scattering and with one isotope of each element, but is held at 0.16 W/(m K).", "By the fitted force constants, the lowest optical mode at Γ is 28 cm⁻¹, moving the atoms mostly along b, with 36% of its kinetic energy on Se (19% on Se2 and 15% on Se3), 33% on Ag (32% on Ag2) and 31% on Sm; and the lowest mode of the waves that double the cell, at q = (0, 0, 1/2), is 17 cm⁻¹, with 35% of its kinetic energy on Se (15% on Se2 and 14% on Se3), 30% on Ag (22% on Ag2) and 28% on Sm. Under 40 cm⁻¹ the fit can be off by tens of cm⁻¹, and can hide a weak instability. A mode can be low because its atoms are heavy, so these shares needn't show which atom is held most loosely.", "At 300 K its phonons are strongly damped. Heat then also shifts their frequencies, which is left out, and can change the value by a third or more. The 4f levels of Sm, which scatter phonons and hold heat in a real crystal, are left out.", "A separate calculation of its harmonic spectrum, by frozen waves, found no imaginary mode at its own wavevectors."]}, "run_times": {"this_property": ["Drawing of randomly displaced supercells: 2 s on 4 vCPUs (AMD EPYC).", "Our DFT code, r²SCAN+rVV10 single point, 68 runs: from 14 s (88 atoms, 2 k-points) to 2.3 min (110 atoms, 12 k-points) on 16 vCPUs, summing to 33 min.", "Our DFT code, r²SCAN DFPT permittivity and Born charges with their ground state (22 atoms, 40 k-points, 640-point k-mesh for the field's response in a reduced basis): 12 min on 32 vCPUs (AMD EPYC).", "phono3py and FourPhonon, phonon Boltzmann transport with three-phonon scattering and randomly sampled four-phonon processes, after a fit of force constants to given forces (22 atoms, 234 three-phonon q-points): 3.6 min on 16 vCPUs (AMD EPYC).", "Together these used 16 vCPU-hours."]}}